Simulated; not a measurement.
{"formula": "LaYPd4Si4", "space_group": "P4/mmm", "property": "relaxed structure and formation energy", "method": {"name": "r²SCAN", "program": "dft", "known_error": "On alloys and other crystals with few anions or none in our tests, it missed measured formation enthalpies by 0.05 eV per atom and volumes by 1.5% on average. Its competing phases and elements may have used any of our builds. Put on one zero, their energies agreed within 0.13 meV per atom in nine of ten, but about one magnetic run in fifty ended in another state."}, "notes": ["A learned potential took the relaxation's first steps, and DFT finished it. No distortion of lower symmetry was looked for, except any that an order of spins or orbitals brings, so the crystal may be unstable against one.", "The hull is built from a list of measured and predicted phases of these elements, in the same method. Most of those were relaxed by a learned potential and then loosely by DFT, which in a few left the potential's cell as it was.", "In our tests the cohesive energies of 22 transition metals missed by 0.4 eV per atom on average, and a compound carries its elements' errors in proportion.", "The states at the Fermi level are averaged over about 0.1 eV.", "A label such as Si1 counts that element's sites, in the structure's order.", "Our list of phases has no other structure of this formula, so none was compared."], "values": {"formation_energy_eV_per_atom": -0.964, "energy_above_hull_meV_per_atom": 3, "cohesive_energy_eV_per_atom": 5.28, "band_gap_eV": 0.0, "states_at_fermi_level_per_eV_per_atom": 0.46, "unenhanced_sommerfeld_coefficient_mJ_per_K2_per_mol_of_atoms": 1.08, "density_g_per_cm3": 7.21, "volume_Å3_per_atom": 17.65, "magnetic_order": "none", "dimensions_of_bonding": 3, "is_polar": false, "nearest_neighbours_Å": {"Si–Si": 2.33, "Pd–Si": 2.45, "Y–Si": 3.2, "La–Si": 3.22}, "neighbours": {"La": "8 Si at 3.22 Å and 8 Pd at 3.30 Å [2 more Si at 3.79 Å]", "Y": "8 Si at 3.20 Å and 8 Pd at 3.21 Å [2 more Si at 3.75 Å]", "Pd": "4 Si (2 at 2.45 and 2 at 2.49 Å), 4 Pd at 2.98 Å, 2 Y at 3.21 Å and 2 La at 3.30 Å", "Si1": "1 Si at 2.33 Å, 4 Pd at 2.45 Å and 4 Y at 3.20 Å", "Si2": "1 Si at 2.42 Å, 4 Pd at 2.49 Å and 4 La at 3.22 Å"}, "lowest_mixture_of_other_formulas": [{"formula": "LaPd2Si2", "space_group": "I4/mmm", "share_of_atoms": 0.5, "formation_energy_eV_per_atom": -0.958, "structure_is_from": "the Materials Project"}, {"formula": "YPd2Si2", "space_group": "I4/mmm", "share_of_atoms": 0.5, "formation_energy_eV_per_atom": -0.976, "structure_is_from": "the Materials Project"}], "energy_above_that_mixture_meV_per_atom": 3}, "structure": {"cell": {"a": 4.22, "c": 9.91}, "sites": [["La", "1a", 0, 0, 0], ["Y", "1d", 0.5, 0.5, 0.5], ["Pd", "4i", 0, 0.5, 0.2559], ["Si", "2g", 0, 0, 0.3824], ["Si", "2h", 0.5, 0.5, 0.122]], "relaxed_in": "r²SCAN", "before_relaxation": {"source": "a guess, made by putting other elements into another crystal's structure, and relaxing or resizing it with learned potentials", "space_group": "P4/mmm", "cell": {"a": 4.191, "c": 9.994}, "sites": [["La", "1a", 0, 0, 0], ["Y", "1d", 0.5, 0.5, 0.5], ["Pd", "4i", 0, 0.5, 0.2563], ["Si", "2g", 0, 0, 0.3836], ["Si", "2h", 0.5, 0.5, 0.1216]]}}, "notes_on_the_results": {"notes": ["The formation energy is relative to double hcp La, hcp Y (ferromagnetic in r²SCAN, unlike the real metal; the moments lower that metal by about 40 meV per Y atom), fcc Pd (ferromagnetic in r²SCAN, unlike the real metal; the moments lower that metal by about 10 meV per Pd atom) and diamond Si.", "The relaxed crystal is itself among the listed phases, one built by analogy with a form of LaCePd₄Si₄.", "No lower state came from starting with parallel spins."]}, "run_times": {"relaxation_and_ground_state": ["The learned potential PET-MAD, first guess at the structure, which DFT may not use (10 atoms): 16 s on 4 vCPUs (AMD EPYC).", "r²SCAN single point, 5 runs (10 atoms): from 10 s (196 k-points, light settings) to 15 s (486 k-points) on 4 vCPUs, summing to 66 s.", "r²SCAN relaxation, 2 runs (10 atoms): 8 s (256 k-points, 5 steps) and 9 s (486 k-points, 4 steps) on 16 vCPUs (AMD EPYC).", "r²SCAN single point with band energies (10 atoms, 256 k-points, bands at 126 k-points): 8 s on 16 vCPUs (AMD EPYC).", "Together these used 12 vCPU-minutes."]}}